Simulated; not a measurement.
{"formula": "Na2BaPuCl8", "space_group": "P2/m", "property": "relaxed structure and formation energy", "method": {"name": "r²SCAN+U (U = 1 eV on Pu)", "program": "dft", "known_error": "On 18 oxides and halides of Np and Pu in our tests, each left out of the fit of its elements' energies, it missed measured formation enthalpies by 0.04 eV per atom on average, but, partly against estimated enthalpies, it put some halides 0.05 to 0.27 too low."}, "notes": ["DFT took every step of the relaxation. No distortion of lower symmetry was looked for, except any that an order of spins or orbitals brings, so the crystal may be unstable against one.", "The values with spin–orbit coupling rest on a further run, with no atom moved and the spins started along c. All the others leave it out.", "The hull is built from a list of measured and predicted phases of these elements, in the same method. Most of those were relaxed by a learned potential and then loosely by DFT, which in a few left the potential's cell as it was.", "The energies of the metals with a U, and of O₂, F₂ and Cl₂, each have a shift that is fitted to measured formation enthalpies.", "The density takes Pu's mass number as 244.", "A label such as Cl1 counts that element's sites, in the structure's order.", "The formation energy is relative to bcc Na, bcc Ba, Pu's fitted energy and Cl₂'s fitted energy.", "Our list of phases has no other structure of this formula, so none was compared.", "The moments on plutonium are the spins alone, without the orbital moment, which opposes the spin and is usually as large or larger. The real moments on plutonium, and their order, may be quite different, or they may vanish.", "Plutonium has no stable isotope, so this crystal is radioactive.", "The formation energy isn't corrected for spin–orbit coupling.", "In our tests on NpO₂ and PuO₂, the gap in r²SCAN+U was 0.9 to 1.4 eV too narrow (against the measured gaps in McCleskey et al., J. Appl. Phys. 113, 013515, 2013).", "r²SCAN+U can choose the wrong magnetic order, or give one to a crystal that really has none."], "caution": "Some of these results are doubtful; see the notes after them.", "structure": {"cell": {"a": 6.197, "b": 8.914, "c": 6.637, "beta": 89.1}, "sites": [["Na", "2i", 0, 0.2381, 0], ["Ba", "1g", 0.5, 0, 0.5], ["Pu", "1h", 0.5, 0.5, 0.5], ["Cl", "2m", 0.1106, 0, 0.7618], ["Cl", "2n", 0.1706, 0.5, 0.7469], ["Cl", "4o", 0.3475, 0.289, 0.2664]], "relaxed_in": "r²SCAN+U (U = 1 eV on Pu)", "before_relaxation": {"source": "a calculated one from the Alexandria database", "space_group": "P2/m", "cell": {"a": 6.594, "b": 8.999, "c": 6.609, "beta": 90.15}, "sites": [["Na", "2i", 0, 0.2341, 0], ["Ba", "1g", 0.5, 0, 0.5], ["Pu", "1h", 0.5, 0.5, 0.5], ["Cl", "2m", 0.1565, 0, 0.7886], ["Cl", "2n", 0.2013, 0.5, 0.7522], ["Cl", "4o", 0.3271, 0.2891, 0.2857]]}}, "values": {"formation_energy_eV_per_atom": -2.222, "energy_above_hull_meV_per_atom": 68, "band_gap_eV": 0.69, "gap_is_direct": false, "least_direct_gap_eV": 0.73, "density_g_per_cm3": 3.22, "volume_Å3_per_atom": 30.55, "magnetic_order": "ferromagnetic", "kind_of_order_is_decided_in_this_method": false, "net_moment_μB_per_formula_unit": 4.0, "band_gap_with_spin_orbit_eV": 0.91, "dimensions_of_bonding": 3, "is_polar": false, "nearest_neighbours_Å": {"Pu–Cl": 2.6, "Na–Cl": 2.73, "Ba–Cl": 2.95}, "neighbours": {"Na": "6 Cl (2 at 2.73, 2 at 2.84 and 2 at 3.06 Å) [NaCl₆ octahedron, uneven bonds, angles 78 to 107°]", "Ba": "6 Cl (2 at 2.95 and 4 at 3.16 Å) [BaCl₆ octahedron, angles 71 to 109°]", "Pu": "6 Cl (2 at 2.60 and 4 at 2.62 Å) [PuCl₆ octahedron, angles 85 to 95°]", "Cl1": "2 Na at 2.73 Å and 1 Ba at 2.95 Å", "Cl2": "1 Pu at 2.60 Å and 2 Na at 3.06 Å", "Cl3": "1 Pu at 2.62 Å, 1 Na at 2.84 Å and 1 Ba at 3.16 Å"}, "lowest_mixture_of_other_formulas": [{"formula": "Na2PuCl6", "space_group": "P4_2/mnm", "share_of_atoms": 0.75, "formation_energy_eV_per_atom": -2.075, "structure_is_from": "OQMD"}, {"formula": "BaCl2", "space_group": "Fm-3m", "share_of_atoms": 0.25, "formation_energy_eV_per_atom": -2.935, "structure_is_from": "the Materials Project"}], "energy_above_that_mixture_meV_per_atom": 68}, "notes_on_the_results": {"notes": ["The lowest orders that were compared lie within 1 meV per magnetic atom of each other, so in this method the crystal would order only below about 10 K, if at all, unless other pairs of spins couple more strongly.", "Through its 6 Cl, Na shares edges with 2 Na, and corners with 4 Ba and 4 Pu. Through its 6 Cl, Ba shares edges with 2 Pu, and corners with 8 Na. Through its 6 Cl, Pu shares edges with 2 Ba, and corners with 8 Na.", "Started from a learned potential's guess instead, DFT relaxes the crystal into another form, which isn't clearly lower.", "The BaCl₂ in the mixture lies 4 meV per atom below its usual form, which is in space group Pnma (COD 1528836).", "The magnetic order is undecided, since the lowest states are too close to rank with confidence.", "Occupations of the f shells' natural orbitals, out of 1 for each spin, with U = 1 eV on Pu: Pu, majority 0.99 × 4, 0.22, 0.17, 0.08 and minority 0.13, 0.10, 0.09, 0.04, 0.03 × 2, 0.00. These 5f orbitals are found without spin–orbit coupling, which would mix them, so the real states are combinations of them.", "The electrons with a U may settle in several states, and this is the lowest that a search found in this cell.", "The band gap is indirect, from Γ to the zone-boundary point k = (0, 0, 0.5). Both edges of the gap belong to the majority spin. The least direct gap within one spin lies at the zone-boundary point k = (0, 0.5, 0). Here k is in the reciprocal axes of the conventional cell."]}, "run_times": {"relaxation_and_ground_state": ["The learned potential PET-OMat, first guess at the structure, which DFT may not use (12 atoms): 17 s on 4 vCPUs (Intel Xeon).", "r²SCAN+U single point, 12 runs (12 atoms, spin-polarised): from 25 s (16 k-points, light settings) to 99 s (32 k-points, light settings) on 4 vCPUs (Intel Xeon), summing to 14 min.", "r²SCAN+U single point, 22 runs (spin-polarised): from 15 s (24 atoms, 16 k-points, light settings) to 2.5 min (24 atoms, 48 k-points) on 16 vCPUs, summing to 19 min.", "r²SCAN+U search for the lowest filling of the orbitals, 4 runs (12 atoms, 8 k-points, spin-polarised, light settings): 31 s to 2.5 min each on 4 vCPUs (Intel Xeon), summing to 5.3 min.", "r²SCAN+U relaxation, 5 runs (12 atoms, spin-polarised): from 28 s (24 k-points, 2 steps) to 3.6 min (24 k-points, 11 steps) on 16 vCPUs (Intel Xeon), summing to 10 min.", "r²SCAN+U single point with band energies, 3 runs (12 atoms, spin-polarised): from 32 s (36 k-points, bands at 14 k-points) to 62 s (96 k-points, bands at 38 k-points) on 16 vCPUs (Intel Xeon), summing to 2.5 min.", "r²SCAN+U+SOC single point with band energies, 2 runs (12 atoms, 36 k-points): 2.1 min (bands at 14 k-points) and 8.6 min (with a search for the band edges over many further k-points) on 16 vCPUs (Intel Xeon).", "Together these used 13 vCPU-hours."]}}